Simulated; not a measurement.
{"formula": "SrMg2Sb2", "space_group": "P-3m1", "property": "point defect", "of": {"defect": "Te on Sb's site"}, "method": {"name": "HSE06 supercell at one k-point, with the atoms held where r²SCAN+rVV10 left them after a search in PBEsol, and corrected for its size", "program": "VASP 6.6.1, with our DFT code for the band gap and the permittivities, and pydefect 0.10.1 for the correction"}, "notes": ["Charges from +1 to −1 were calculated, in a supercell of 50 atoms whose images lie 11.3 Å apart. There, at one mean-value k-point, away from Γ, VASP relaxed ten defect structures with PBEsol, and then, with r²SCAN+rVV10, the best at each charge that the defect held. A relaxation stops, often at its first step in the second functional, once it is predicted to gain under 4 meV more in the first or 8 meV in the second, and that gain is counted. One that runs out of steps may have up to 50 meV left. The size correction (after Kumagai and Oba) uses a static permittivity of 13.2 to 14.6 by axis.", "Only the nearest neighbours are listed, so longer bonds may be left out.", "A shallow level's depth isn't the hybrid's own, since the model takes its mass and permittivity from the study in r²SCAN.", "The remaining notes are on the crystal's structure and ground state.", "The gap in r²SCAN+rVV10 is typically 20 to 30% too narrow, by our tests.", "With spin–orbit coupling a gap in r²SCAN+rVV10 is usually too narrow, so it needn't be nearer the real one than the gap without."], "caution": "Some of these results are doubtful; see the notes after them.", "values": {"host_band_gap_eV": 1.5, "stable_charges": [1, 0], "transition_levels": [{"charges": "+1/0", "above_valence_band_eV": 1.48, "below_conduction_band_eV": 0.02, "kind": "shallow donor"}]}, "structure": {"cell": {"a": 4.708, "c": 7.821}, "sites": [["Sr", "1a", 0, 0, 0], ["Mg", "2d", "1/3", "2/3", 0.3723], ["Sb", "2d", "1/3", "2/3", 0.7429]], "relaxed_in": "r²SCAN+rVV10", "starting_structure": "a measured one from the Crystallography Open Database"}, "ground_state": {"method": "r²SCAN+rVV10", "program": "our DFT code", "energy_above_hull_meV_per_atom": 0, "magnetic_order": "none"}, "notes_on_the_results": {"notes": ["VASP then ran HSE06 on two of the defect's structures and on the perfect cell, with the atoms held. Those are the states that were stable in r²SCAN or might become so, and the hybrid hasn't tested any other charge. The valence-band top is the perfect cell's highest level, moved by r²SCAN's step from its k-point to the true top, and the gap of 1.5 eV is HSE06's by our DFT code. These values leave out spin–orbit coupling, which narrows the ground state's gap by 0.21 eV.", "As the Fermi level rises through the gap, the defect's charge goes from +1 to 0. (+1/0) is shallow: no deeper state of its electron was found, and a hydrogen-like model with a calculated band mass of 0.32 free-electron masses binds it by roughly 0.023 eV. No negative state was found to be stable in the gap.", "Counting from the valence-band top, the study from r²SCAN+rVV10's energies, in the same gap, has (+1/0) shallow, about 0.023 eV from the conduction-band bottom by a hydrogen-like model.", "At a charge of +1, it has 4 Mg at 2.96 Å and 3 Sr at 3.48 Å, where Sb had 4 Mg at 2.86 to 2.90 Å and 3 Sr at 3.38 Å.", "In HSE06 some of the charge is in a band at a charge of 0, so that state is left out.", "At a charge of −1 the extra electrons spread widely from each of the search's usual starting structures that settled in PBEsol, whose conduction band lies too low. So four distorted starting structures were relaxed again at a k-point where that band lies 0.38 eV higher. None gave a settled structure with those electrons localised in the gap. A DX centre isn't ruled out.", "These further numbers aren't settled. A state at a charge of 0 isn't counted, since some of the charge is in a band. If it is counted, then by HSE06's own states, at +1 and 0, (+1/0) lies 0.10 eV below the conduction-band bottom. The energy of so spread an electron depends on the cell. At its one k-point, the perfect crystal's lowest empty level lies 0.17 eV above the conduction-band bottom, and the electron gains up to 0.09 eV by exchange with itself."], "on_the_method": {"known_error": "Twenty donors' levels were 0.13 eV from measured ones on average, but the eight deeper than 0.1 eV were 0.3 off and the worst 1.2."}}, "run_times": {"this_property": ["Our DFT code, r²SCAN single point, 2 runs (5 atoms): 5 s (75 k-points) and 7 s (288 k-points) on 4 vCPUs (AMD EPYC).", "Our DFT code, r²SCAN single point with band energies, 2 runs (5 atoms, 75 k-points): 6 s (bands at 22 k-points) and 9 s (bands at 68 k-points) on 4 vCPUs (AMD EPYC).", "Our DFT code, HSE06 single point with band energies (5 atoms, 144 k-points, bands at 1 k-point): 16 s on 16 vCPUs (AMD EPYC).", "Our DFT code, r²SCAN single point with band energies (5 atoms, 144 k-points, bands at 4 k-points): 3 s on 4 vCPUs (AMD EPYC).", "Our DFT code, r²SCAN DFPT Γ-point phonons, permittivity and Born charges with their ground state (5 atoms, 144 k-points, 405-point k-mesh for the density and further k-points of its own for the field's response): 48 s on 16 vCPUs (Intel Xeon).", "pydefect, finite-size charge corrections, 10 runs: 2 to 3 s each on 4 vCPUs (AMD EPYC), summing to 23 s.", "Its runs, timed or not, include those on the perfect crystal, and the semilocal search for the defect's structures."]}}